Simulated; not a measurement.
{"material": "amorphous Al₂Be₂O₅ on GaN", "family": "amorphous insulators on GaN and silicon carbide", "design": {"channel": "GaN", "host": "Al", "guest": "Be", "share": 0.5, "nitrogen": 0}, "what": "one periodic stack of amorphous Al₂Be₂O₅ and GaN(0001), with two interfaces", "formula": "Al32Be32Ga120H18N120O89", "method": "Quenched from the melt with the learned potential PET-MAD, and partly relaxed in r²SCAN with the channel's inner planes held. The barriers use this stack's line-up, HSE06 edges for the channel, and dielectric-dependent PBE0 edges for the vibrating glass. The channel is two mirrored halves, whose backs are capped with hydrogen and face each other across a gap.", "check_against_measurements": {"summary": "Barriers for holes were compared with 18 photoemission values from three groups, mostly of simple oxides on GaN. A change of insulator within one group's values was 0.63 eV off, against 1.03 eV for predicting no change, but among the metal oxides alone it was hardly better than predicting no change. Barriers for electrons failed the same check (1.6 eV off, no better than no change), and oxynitrides, the interface's own dipole and the other properties are unchecked.", "properties": {"barrier for holes": {"bar": "missed, with an error in a change of 0.63 eV, where 0.5 was allowed and predicting no change gives 1.03", "least_change_taken_as_resolved": "0.65 eV"}}, "failed": {"barrier for electrons": "an error in a change of 1.63 eV, against a bar of 0.50 and 1.60 for predicting no change"}}, "known_limit": "Against 12 measured cases on GaN and SiC, ten of this method's conduction edges were within about 0.8 eV, as often high as low. MgO's was about 3 eV too low, and that of an oxide of Al and Ti 1.5 eV too high. So a change in the barrier for electrons between insulators was no better than predicting none.", "caveats": ["By our own rule, a cell is partly crystallised if its cations' strongest Bragg peak is over half a perfect crystal's. Glassy ones have 0.15 to 0.4 of it, and some lie between.", "The hybrid's gaps of these glasses can miss those of real films by about 2 eV either way. Silica's is 9.9 eV against a measured 8.9 (Afanas'ev and Stesmans, 2000), and MgO's barriers on GaN are 2.3 eV for holes and 0.1 for electrons, against a measured 1.2 and 2.8 (Supardan and colleagues, 2019)."], "against_photoemission": "This very pair wasn't compared. In the check's Al₂O₃ on GaN, the insulator's conduction edge over the channel's valence edge is 0.13 eV above the median of 3 series of measurements (whose values span 0.8 eV), and the barrier for holes is within 0.1 eV of the median of 2 series of measurements (whose values span 0.8 eV). In the check's Al₀.₆₄Ti₀.₃₆O₁.₆₈ on GaN, the insulator's conduction edge over the channel's valence edge is 1.55 eV above one group's measured value, and the barrier for holes is 0.66 eV above one group's measured value. This design may miss by another amount.", "quench_ps": 14.1, "partly_crystallised": false, "strongest_bragg_peak_of_the_cations": 0.139, "barriers_ev": {"electrons": 2.839, "holes": 1.675}, "r2scan_gap_at_one_k_point_ev": 1.869, "largest_force_left_ev_angstrom": 0.024, "structure_from_learned_potential": {"lattice_angstrom": [[9.567, 5.524, 0.0], [-9.567, 5.524, 0.0], [0.0, 0.0, 45.249]], "sites_fractional": [["Ga", 0.0076, 0.506, 0.6182], ["Ga", 0.1671, 0.8372, 0.6203], ["Ga", 0.0124, 0.0018, 0.6219], ["Ga", 0.1647, 0.3348, 0.617], ["Ga", 0.3397, 0.6691, 0.6167], ["Ga", 0.3328, 0.1741, 0.6211], ["Ga", 0.5004, 0.5012, 0.6174], ["Ga", 0.6674, 0.831, 0.62], ["Ga", 0.5005, 0.0011, 0.622], ["Ga", 0.6685, 0.3383, 0.6204], ["Ga", 0.8359, 0.672, 0.6221], ["Ga", 0.8385, 0.1776, 0.6218], ["N", 0.1735, 0.6743, 0.6047], ["N", 0.3361, 0.0057, 0.6082], ["N", 0.1674, 0.1689, 0.6047], ["N", 0.334, 0.5001, 0.6041], ["N", 0.5051, 0.8401, 0.6051], ["N", 0.5025, 0.3347, 0.6055], ["N", 0.6702, 0.6685, 0.6053], ["N", 0.8393, 0.0049, 0.61], ["N", 0.6668, 0.1687, 0.6076], ["N", 0.837, 0.5041, 0.6071], ["N", 0.001, 0.8328, 0.6052], ["N", 0.9994, 0.3364, 0.6041], ["Ga", 0.1674, 0.6681, 0.5621], ["Ga", 0.3338, 0.0008, 0.5637], ["Ga", 0.1665, 0.166, 0.5624], ["Ga", 0.3334, 0.4997, 0.5615], ["Ga", 0.5012, 0.8351, 0.5624], ["Ga", 0.5, 0.3328, 0.5626], ["Ga", 0.6681, 0.6674, 0.5625], ["Ga", 0.8352, 0.0012, 0.5643], ["Ga", 0.6667, 0.1669, 0.5636], ["Ga", 0.8337, 0.5011, 0.5633], ["Ga", 0.9998, 0.8329, 0.5628], ["Ga", 0.9995, 0.3334, 0.5619], ["N", 0.0, 0.5, 0.5485], ["N", 0.1667, 0.8333, 0.5485], ["N", 0.0, 0.0, 0.5485], ["N", 0.1667, 0.3333, 0.5485], ["N", 0.3333, 0.6667, 0.5485], ["N", 0.3333, 0.1667, 0.5485], ["N", 0.5, 0.5, 0.5485], ["N", 0.6667, 0.8333, 0.5485], ["N", 0.5, 0.0, 0.5485], ["N", 0.6667, 0.3333, 0.5485], ["N", 0.8333, 0.6667, 0.5485], ["N", 0.8333, 0.1667, 0.5485], ["Ga", 0.0, 0.5, 0.5053], ["Ga", 0.1667, 0.8333, 0.5053], ["Ga", 0.0, 0.0, 0.5053], ["Ga", 0.1667, 0.3333, 0.5053], ["Ga", 0.3333, 0.6667, 0.5053], ["Ga", 0.3333, 0.1667, 0.5053], ["Ga", 0.5, 0.5, 0.5053], ["Ga", 0.6667, 0.8333, 0.5053], ["Ga", 0.5, 0.0, 0.5053], ["Ga", 0.6667, 0.3333, 0.5053], ["Ga", 0.8333, 0.6667, 0.5053], ["Ga", 0.8333, 0.1667, 0.5053], ["N", 0.1667, 0.6667, 0.4911], ["N", 0.3333, 1.0, 0.4911], ["N", 0.1667, 0.1667, 0.4911], ["N", 0.3333, 0.5, 0.4911], ["N", 0.5, 0.8333, 0.4911], ["N", 0.5, 0.3333, 0.4911], ["N", 0.6667, 0.6667, 0.4911], ["N", 0.8333, 1.0, 0.4911], ["N", 0.6667, 0.1667, 0.4911], ["N", 0.8333, 0.5, 0.4911], ["N", 0.0, 0.8333, 0.4911], ["N", 1.0, 0.3333, 0.4911], ["Ga", 0.1667, 0.6667, 0.4479], ["Ga", 0.3333, 1.0, 0.4479], ["Ga", 0.1667, 0.1667, 0.4479], ["Ga", 0.3333, 0.5, 0.4479], ["Ga", 0.5, 0.8333, 0.4479], ["Ga", 0.5, 0.3333, 0.4479], ["Ga", 0.6667, 0.6667, 0.4479], ["Ga", 0.8333, 1.0, 0.4479], ["Ga", 0.6667, 0.1667, 0.4479], ["Ga", 0.8333, 0.5, 0.4479], ["Ga", 0.0, 0.8333, 0.4479], ["Ga", 1.0, 0.3333, 0.4479], ["N", 0.0, 0.5, 0.4337], ["N", 0.1667, 0.8333, 0.4337], ["N", 0.0, 0.0, 0.4337], ["N", 0.1667, 0.3333, 0.4337], ["N", 0.3333, 0.6667, 0.4337], ["N", 0.3333, 0.1667, 0.4337], ["N", 0.5, 0.5, 0.4337], ["N", 0.6667, 0.8333, 0.4337], ["N", 0.5, 0.0, 0.4337], ["N", 0.6667, 0.3333, 0.4337], ["N", 0.8333, 0.6667, 0.4337], ["N", 0.8333, 0.1667, 0.4337], ["Ga", 0.0, 0.5, 0.3905], ["Ga", 0.1667, 0.8333, 0.3905], ["Ga", 0.0, 0.0, 0.3905], ["Ga", 0.1667, 0.3333, 0.3905], ["Ga", 0.3333, 0.6667, 0.3905], ["Ga", 0.3333, 0.1667, 0.3905], ["Ga", 0.5, 0.5, 0.3905], ["Ga", 0.6667, 0.8333, 0.3905], ["Ga", 0.5, 0.0, 0.3905], ["Ga", 0.6667, 0.3333, 0.3905], ["Ga", 0.8333, 0.6667, 0.3905], ["Ga", 0.8333, 0.1667, 0.3905], ["N", 0.1667, 0.6667, 0.3763], ["N", 0.3333, 1.0, 0.3763], ["N", 0.1667, 0.1667, 0.3763], ["N", 0.3333, 0.5, 0.3763], ["N", 0.5, 0.8333, 0.3763], ["N", 0.5, 0.3333, 0.3763], ["N", 0.6667, 0.6667, 0.3763], ["N", 0.8333, 1.0, 0.3763], ["N", 0.6667, 0.1667, 0.3763], ["N", 0.8333, 0.5, 0.3763], ["N", 0.0, 0.8333, 0.3763], ["N", 1.0, 0.3333, 0.3763], ["H", 0.3333, 1.0, 0.3538], ["H", 0.1667, 0.1667, 0.3538], ["H", 0.3333, 0.5, 0.3538], ["H", 0.5, 0.8333, 0.3538], ["H", 0.6667, 0.6667, 0.3538], ["H", 0.6667, 0.1667, 0.3538], ["H", 0.8333, 0.5, 0.3538], ["H", 0.0, 0.8333, 0.3538], ["H", 1.0, 0.3333, 0.3538], ["Ga", 0.0001, 0.4973, 0.0001], ["Ga", 0.1692, 0.8301, 0.0011], ["Ga", 0.9907, 0.9918, 0.9979], ["Ga", 0.1608, 0.3291, 0.0021], ["Ga", 0.3347, 0.6638, 0.0021], ["Ga", 0.3251, 0.1564, 0.0018], ["Ga", 0.4947, 0.4919, 0.9997], ["Ga", 0.6613, 0.8308, 0.9987], ["Ga", 0.4999, 0.0033, 1.0], ["Ga", 0.6691, 0.3325, 0.0001], ["Ga", 0.8255, 0.6644, 0.0021], ["Ga", 0.8291, 0.1646, 0.0014], ["N", 0.1662, 0.6628, 0.0147], ["N", 0.3323, 0.9966, 0.0155], ["N", 0.157, 0.1591, 0.0144], ["N", 0.3296, 0.4939, 0.0148], ["N", 0.4984, 0.8346, 0.0139], ["N", 0.4978, 0.326, 0.0137], ["N", 0.6556, 0.6634, 0.0146], ["N", 0.8284, 0.9965, 0.0133], ["N", 0.6676, 0.1676, 0.0151], ["N", 0.8354, 0.5012, 0.0145], ["N", 0.9991, 0.8316, 0.0132], ["N", 0.9952, 0.3293, 0.0148], ["Ga", 0.1665, 0.6661, 0.0577], ["Ga", 0.3338, 0.9997, 0.058], ["Ga", 0.1648, 0.1651, 0.0575], ["Ga", 0.3334, 0.4992, 0.0578], ["Ga", 0.5004, 0.8341, 0.0573], ["Ga", 0.5001, 0.3325, 0.0572], ["Ga", 0.6645, 0.6665, 0.0576], ["Ga", 0.833, 0.9994, 0.0571], ["Ga", 0.6668, 0.1669, 0.0578], ["Ga", 0.8339, 0.4999, 0.0575], ["Ga", 0.0004, 0.8339, 0.0571], ["Ga", 0.9994, 0.3331, 0.0579], ["N", 0.0, 0.5, 0.0715], ["N", 0.1667, 0.8333, 0.0715], ["N", 0.0, 0.0, 0.0715], ["N", 0.1667, 0.3333, 0.0715], ["N", 0.3333, 0.6667, 0.0715], ["N", 0.3333, 0.1667, 0.0715], ["N", 0.5, 0.5, 0.0715], ["N", 0.6667, 0.8333, 0.0715], ["N", 0.5, 0.0, 0.0715], ["N", 0.6667, 0.3333, 0.0715], ["N", 0.8333, 0.6667, 0.0715], ["N", 0.8333, 0.1667, 0.0715], ["Ga", 0.0, 0.5, 0.1148], ["Ga", 0.1667, 0.8333, 0.1148], ["Ga", 0.0, 0.0, 0.1148], ["Ga", 0.1667, 0.3333, 0.1148], ["Ga", 0.3333, 0.6667, 0.1148], ["Ga", 0.3333, 0.1667, 0.1148], ["Ga", 0.5, 0.5, 0.1148], ["Ga", 0.6667, 0.8333, 0.1148], ["Ga", 0.5, 0.0, 0.1148], ["Ga", 0.6667, 0.3333, 0.1148], ["Ga", 0.8333, 0.6667, 0.1148], ["Ga", 0.8333, 0.1667, 0.1148], ["N", 0.1667, 0.6667, 0.1289], ["N", 0.3333, 1.0, 0.1289], ["N", 0.1667, 0.1667, 0.1289], ["N", 0.3333, 0.5, 0.1289], ["N", 0.5, 0.8333, 0.1289], ["N", 0.5, 0.3333, 0.1289], ["N", 0.6667, 0.6667, 0.1289], ["N", 0.8333, 1.0, 0.1289], ["N", 0.6667, 0.1667, 0.1289], ["N", 0.8333, 0.5, 0.1289], ["N", 0.0, 0.8333, 0.1289], ["N", 1.0, 0.3333, 0.1289], ["Ga", 0.1667, 0.6667, 0.1722], ["Ga", 0.3333, 1.0, 0.1722], ["Ga", 0.1667, 0.1667, 0.1722], ["Ga", 0.3333, 0.5, 0.1722], ["Ga", 0.5, 0.8333, 0.1722], ["Ga", 0.5, 0.3333, 0.1722], ["Ga", 0.6667, 0.6667, 0.1722], ["Ga", 0.8333, 1.0, 0.1722], ["Ga", 0.6667, 0.1667, 0.1722], ["Ga", 0.8333, 0.5, 0.1722], ["Ga", 0.0, 0.8333, 0.1722], ["Ga", 1.0, 0.3333, 0.1722], ["N", 0.0, 0.5, 0.1863], ["N", 0.1667, 0.8333, 0.1863], ["N", 0.0, 0.0, 0.1863], ["N", 0.1667, 0.3333, 0.1863], ["N", 0.3333, 0.6667, 0.1863], ["N", 0.3333, 0.1667, 0.1863], ["N", 0.5, 0.5, 0.1863], ["N", 0.6667, 0.8333, 0.1863], ["N", 0.5, 0.0, 0.1863], ["N", 0.6667, 0.3333, 0.1863], ["N", 0.8333, 0.6667, 0.1863], ["N", 0.8333, 0.1667, 0.1863], ["Ga", 0.0, 0.5, 0.2296], ["Ga", 0.1667, 0.8333, 0.2296], ["Ga", 0.0, 0.0, 0.2296], ["Ga", 0.1667, 0.3333, 0.2296], ["Ga", 0.3333, 0.6667, 0.2296], ["Ga", 0.3333, 0.1667, 0.2296], ["Ga", 0.5, 0.5, 0.2296], ["Ga", 0.6667, 0.8333, 0.2296], ["Ga", 0.5, 0.0, 0.2296], ["Ga", 0.6667, 0.3333, 0.2296], ["Ga", 0.8333, 0.6667, 0.2296], ["Ga", 0.8333, 0.1667, 0.2296], ["N", 0.1667, 0.6667, 0.2437], ["N", 0.3333, 1.0, 0.2437], ["N", 0.1667, 0.1667, 0.2437], ["N", 0.3333, 0.5, 0.2437], ["N", 0.5, 0.8333, 0.2437], ["N", 0.5, 0.3333, 0.2437], ["N", 0.6667, 0.6667, 0.2437], ["N", 0.8333, 1.0, 0.2437], ["N", 0.6667, 0.1667, 0.2437], ["N", 0.8333, 0.5, 0.2437], ["N", 0.0, 0.8333, 0.2437], ["N", 1.0, 0.3333, 0.2437], ["H", 0.3333, 1.0, 0.2663], ["H", 0.1667, 0.1667, 0.2663], ["H", 0.3333, 0.5, 0.2663], ["H", 0.5, 0.8333, 0.2663], ["H", 0.6667, 0.6667, 0.2663], ["H", 0.6667, 0.1667, 0.2663], ["H", 0.8333, 0.5, 0.2663], ["H", 0.0, 0.8333, 0.2663], ["H", 1.0, 0.3333, 0.2663], ["O", 0.832, 0.1918, 0.8704], ["Al", 0.7631, 0.8431, 0.8805], ["Be", 0.7586, 0.0922, 0.7248], ["O", 0.7778, 0.6075, 0.7537], ["O", 0.3642, 0.3186, 0.9125], ["O", 0.1085, 0.0236, 0.8106], ["Be", 0.7584, 0.5191, 0.9458], ["Al", 0.0454, 0.338, 0.8326], ["O", 0.4659, 0.1558, 0.8171], ["O", 0.2137, 0.229, 0.7043], ["Be", 0.2485, 0.2891, 0.6729], ["O", 0.1875, 0.4338, 0.8084], ["O", 0.8108, 0.7495, 0.904], ["Be", 0.497, 0.8929, 0.7621], ["Be", 0.9778, 0.6173, 0.7832], ["Al", 0.8646, 0.4009, 0.8709], ["Al", 0.3676, 0.9941, 0.8001], ["Be", 0.2256, 0.9851, 0.9435], ["Be", 0.0847, 0.8641, 0.8097], ["O", 0.0461, 0.4868, 0.9609], ["O", 0.0218, 0.2989, 0.7613], ["O", 0.9758, 0.1468, 0.9179], ["O", 0.8885, 0.2207, 0.8123], ["O", 0.8793, 0.5366, 0.8087], ["Be", 0.7202, 0.4144, 0.8131], ["Al", 0.2814, 0.7267, 0.8911], ["O", 0.6706, 0.1755, 0.7108], ["Be", 0.6835, 0.0701, 0.8817], ["Be", 0.5654, 0.1896, 0.8446], ["O", 0.9128, 0.1097, 0.7154], ["O", 0.3518, 0.0559, 0.7058], ["O", 0.1444, 0.3215, 0.6575], ["O", 0.4294, 0.8354, 0.9155], ["O", 0.7299, 0.3059, 0.8396], ["Al", 0.0859, 0.2431, 0.7288], ["O", 0.5167, 0.9871, 0.6637], ["Be", 0.4578, 0.6179, 0.7675], ["Al", 0.3496, 0.438, 0.8154], ["O", 0.3319, 0.6388, 0.8689], ["Be", 0.9863, 0.5172, 0.9289], ["O", 0.0255, 0.4484, 0.856], ["Be", 0.3391, 0.0077, 0.7386], ["Be", 0.5998, 0.9134, 0.6729], ["O", 0.8479, 0.901, 0.7647], ["Be", 0.5315, 0.3962, 0.8535], ["Be", 0.5107, 0.5204, 0.72], ["O", 0.8504, 0.6978, 0.6621], ["O", 0.0804, 0.9823, 0.6581], ["Be", 0.7721, 0.188, 0.8366], ["O", 0.2668, 0.1264, 0.962], ["O", 0.4518, 0.4382, 0.9606], ["O", 0.6064, 0.0483, 0.8477], ["Al", 0.4921, 0.7379, 0.9359], ["O", 0.4792, 0.9296, 0.7941], ["O", 0.9368, 0.6284, 0.9346], ["Be", 0.1948, 0.5886, 0.9487], ["Be", 0.0073, 0.2441, 0.9441], ["O", 0.3265, 0.2122, 0.6603], ["Be", 0.4723, 0.2711, 0.7964], ["Al", 0.7884, 0.6408, 0.714], ["Be", 0.7283, 0.9318, 0.7753], ["O", 0.9592, 0.6717, 0.709], ["Al", 0.8094, 0.9988, 0.9379], ["O", 0.7816, 0.7232, 0.812], ["O", 0.1496, 0.3031, 0.9602], ["Al", 0.9553, 0.1453, 0.8799], ["Al", 0.3593, 0.1859, 0.8906], ["O", 0.8567, 0.2449, 0.6609], ["O", 0.0944, 0.1143, 0.7522], ["O", 0.0904, 0.2232, 0.8528], ["O", 0.615, 0.374, 0.7845], ["O", 0.6814, 0.9013, 0.8101], ["O", 0.8787, 0.3805, 0.9123], ["O", 0.84, 0.1695, 0.9575], ["O", 0.6232, 0.4955, 0.7049], ["O", 0.9173, 0.4106, 0.7042], ["Al", 0.2069, 0.6744, 0.6715], ["O", 0.501, 0.5089, 0.6582], ["Al", 0.2028, 0.1265, 0.7801], ["O", 0.5644, 0.7943, 0.7576], ["O", 0.4743, 0.6064, 0.8032], ["O", 0.4328, 0.9406, 0.7382], ["O", 0.0634, 0.9373, 0.7099], ["O", 0.1621, 0.8015, 0.6616], ["Al", 0.8549, 0.7565, 0.7767], ["O", 0.9199, 0.941, 0.9574], ["O", 0.1989, 0.0624, 0.8741], ["O", 0.6204, 0.7232, 0.8592], ["Al", 0.2954, 0.2889, 0.9478], ["O", 0.207, 0.659, 0.7098], ["O", 0.3412, 0.0426, 0.915], ["O", 0.3363, 0.2896, 0.7964], ["O", 0.0874, 0.8832, 0.9222], ["O", 0.0195, 0.7759, 0.7812], ["O", 0.5293, 0.0579, 0.9618], ["O", 0.7765, 0.796, 0.7143], ["Be", 0.1859, 0.9353, 0.8933], ["O", 0.7242, 0.3659, 0.9605], ["Al", 0.4748, 0.0072, 0.926], ["O", 0.6644, 0.3604, 0.6621], ["O", 0.8508, 0.5573, 0.8733], ["Be", 0.1023, 0.7474, 0.9341], ["Al", 0.2149, 0.0789, 0.6894], ["Be", 0.6302, 0.4905, 0.764], ["Al", 0.7624, 0.3035, 0.6846], ["Al", 0.028, 0.57, 0.7228], ["O", 0.0453, 0.557, 0.7621], ["Be", 0.8829, 0.197, 0.7777], ["Al", 0.0144, 0.8125, 0.6791], ["O", 0.2151, 0.8271, 0.8774], ["Be", 0.1502, 0.8076, 0.8472], ["O", 0.3494, 0.6622, 0.6579], ["O", 0.2023, 0.8439, 0.9611], ["O", 0.6569, 0.4889, 0.8357], ["Be", 0.7774, 0.5911, 0.8976], ["O", 0.659, 0.4881, 0.9183], ["Al", 0.9058, 0.7859, 0.9373], ["O", 0.4116, 0.4393, 0.8529], ["O", 0.3077, 0.0518, 0.769], ["O", 0.9138, 0.9783, 0.8645], ["Be", 0.5143, 0.4758, 0.9258], ["Al", 0.8442, 0.6298, 0.8366], ["Be", 0.2733, 0.5627, 0.7206], ["O", 0.5043, 0.2571, 0.8684], ["Al", 0.614, 0.786, 0.7203], ["O", 0.7771, 0.6565, 0.9634], ["Be", 0.5912, 0.4482, 0.6727], ["O", 0.4939, 0.6069, 0.9133], ["O", 0.302, 0.5638, 0.7552], ["O", 0.1466, 0.4117, 0.7108], ["O", 0.7215, 0.9519, 0.902], ["Al", 0.0792, 0.0513, 0.8467], ["O", 0.6179, 0.7973, 0.6597], ["O", 0.7531, 0.0757, 0.7612], ["Al", 0.4537, 0.5917, 0.8744], ["O", 0.6298, 0.9405, 0.7062], ["Al", 0.5039, 0.0288, 0.7032], ["O", 0.0064, 0.7943, 0.8418], ["Al", 0.7466, 0.2531, 0.9356], ["Al", 0.0304, 0.3684, 0.6784], ["Be", 0.4819, 0.6423, 0.6693], ["O", 0.6463, 0.8532, 0.957], ["Al", 0.6321, 0.7297, 0.8198], ["O", 0.3438, 0.6494, 0.9608], ["Al", 0.9412, 0.9703, 0.7297], ["Be", 0.5835, 0.9558, 0.8189], ["O", 0.4652, 0.6258, 0.7059], ["O", 0.633, 0.1285, 0.9092], ["Al", 0.1393, 0.4698, 0.7723], ["O", 0.0641, 0.5199, 0.6572], ["O", 0.5144, 0.5217, 0.7531], ["O", 0.1564, 0.6394, 0.9201], ["O", 0.2271, 0.8661, 0.8187]]}, "structure_after_r2scan": {"lattice_angstrom": [[9.567, 5.524, 0.0], [-9.567, 5.524, 0.0], [0.0, 0.0, 45.249]], "sites_fractional": [["Ga", 0.0097, 0.506, 0.6182], ["Ga", 0.1687, 0.837, 0.6204], ["Ga", 0.0146, 0.0017, 0.6219], ["Ga", 0.1664, 0.3346, 0.6171], ["Ga", 0.3415, 0.6694, 0.6171], ["Ga", 0.3347, 0.174, 0.621], ["Ga", 0.5028, 0.5015, 0.6175], ["Ga", 0.6695, 0.8312, 0.6199], ["Ga", 0.5029, 0.0011, 0.6219], ["Ga", 0.6706, 0.3385, 0.6204], ["Ga", 0.8386, 0.6726, 0.6216], ["Ga", 0.8403, 0.178, 0.6217], ["N", 0.1755, 0.6745, 0.6047], ["N", 0.3379, 0.0055, 0.6082], ["N", 0.1693, 0.1691, 0.6046], ["N", 0.3359, 0.5006, 0.6043], ["N", 0.5066, 0.8399, 0.605], ["N", 0.5046, 0.3351, 0.6054], ["N", 0.6721, 0.6687, 0.6051], ["N", 0.8413, 0.0054, 0.6099], ["N", 0.6688, 0.1691, 0.6074], ["N", 0.8391, 0.504, 0.6069], ["N", 0.0037, 0.8337, 0.6049], ["N", 0.0015, 0.3367, 0.6041], ["Ga", 0.1677, 0.6682, 0.5622], ["Ga", 0.334, 0.0007, 0.5639], ["Ga", 0.1667, 0.1661, 0.5624], ["Ga", 0.3335, 0.4998, 0.5618], ["Ga", 0.5012, 0.835, 0.5625], ["Ga", 0.5003, 0.3329, 0.5627], ["Ga", 0.6682, 0.6674, 0.5625], ["Ga", 0.8355, 0.0014, 0.5644], ["Ga", 0.6668, 0.1668, 0.5636], ["Ga", 0.834, 0.5011, 0.5634], ["Ga", 0.0002, 0.8331, 0.5627], ["Ga", 0.9997, 0.3334, 0.5619], ["N", 0.0, 0.5, 0.5485], ["N", 0.1667, 0.8333, 0.5485], ["N", 0.0, 0.0, 0.5485], ["N", 0.1667, 0.3333, 0.5485], ["N", 0.3333, 0.6667, 0.5485], ["N", 0.3333, 0.1667, 0.5485], ["N", 0.5, 0.5, 0.5485], ["N", 0.6667, 0.8333, 0.5485], ["N", 0.5, 0.0, 0.5485], ["N", 0.6667, 0.3333, 0.5485], ["N", 0.8333, 0.6667, 0.5485], ["N", 0.8333, 0.1667, 0.5485], ["Ga", 0.0, 0.5, 0.5053], ["Ga", 0.1667, 0.8333, 0.5053], ["Ga", 0.0, 0.0, 0.5053], ["Ga", 0.1667, 0.3333, 0.5053], ["Ga", 0.3333, 0.6667, 0.5053], ["Ga", 0.3333, 0.1667, 0.5053], ["Ga", 0.5, 0.5, 0.5053], ["Ga", 0.6667, 0.8333, 0.5053], ["Ga", 0.5, 0.0, 0.5053], ["Ga", 0.6667, 0.3333, 0.5053], ["Ga", 0.8333, 0.6667, 0.5053], ["Ga", 0.8333, 0.1667, 0.5053], ["N", 0.1667, 0.6667, 0.4911], ["N", 0.3333, 1.0, 0.4911], ["N", 0.1667, 0.1667, 0.4911], ["N", 0.3333, 0.5, 0.4911], ["N", 0.5, 0.8333, 0.4911], ["N", 0.5, 0.3333, 0.4911], ["N", 0.6667, 0.6667, 0.4911], ["N", 0.8333, 1.0, 0.4911], ["N", 0.6667, 0.1667, 0.4911], ["N", 0.8333, 0.5, 0.4911], ["N", 0.0, 0.8333, 0.4911], ["N", 1.0, 0.3333, 0.4911], ["Ga", 0.1667, 0.6667, 0.4479], ["Ga", 0.3333, 1.0, 0.4479], ["Ga", 0.1667, 0.1667, 0.4479], ["Ga", 0.3333, 0.5, 0.4479], ["Ga", 0.5, 0.8333, 0.4479], ["Ga", 0.5, 0.3333, 0.4479], ["Ga", 0.6667, 0.6667, 0.4479], ["Ga", 0.8333, 1.0, 0.4479], ["Ga", 0.6667, 0.1667, 0.4479], ["Ga", 0.8333, 0.5, 0.4479], ["Ga", 0.0, 0.8333, 0.4479], ["Ga", 1.0, 0.3333, 0.4479], ["N", 0.0, 0.5, 0.4337], ["N", 0.1667, 0.8333, 0.4337], ["N", 0.0, 0.0, 0.4337], ["N", 0.1667, 0.3333, 0.4337], ["N", 0.3333, 0.6667, 0.4337], ["N", 0.3333, 0.1667, 0.4337], ["N", 0.5, 0.5, 0.4337], ["N", 0.6667, 0.8333, 0.4337], ["N", 0.5, 0.0, 0.4337], ["N", 0.6667, 0.3333, 0.4337], ["N", 0.8333, 0.6667, 0.4337], ["N", 0.8333, 0.1667, 0.4337], ["Ga", 0.0, 0.5, 0.3905], ["Ga", 0.1667, 0.8333, 0.3905], ["Ga", 0.0, 0.0, 0.3905], ["Ga", 0.1667, 0.3333, 0.3905], ["Ga", 0.3333, 0.6667, 0.3905], ["Ga", 0.3333, 0.1667, 0.3905], ["Ga", 0.5, 0.5, 0.3905], ["Ga", 0.6667, 0.8333, 0.3905], ["Ga", 0.5, 0.0, 0.3905], ["Ga", 0.6667, 0.3333, 0.3905], ["Ga", 0.8333, 0.6667, 0.3905], ["Ga", 0.8333, 0.1667, 0.3905], ["N", 0.1667, 0.6667, 0.3763], ["N", 0.3333, 1.0, 0.3763], ["N", 0.1667, 0.1667, 0.3763], ["N", 0.3333, 0.5, 0.3763], ["N", 0.5, 0.8333, 0.3763], ["N", 0.5, 0.3333, 0.3763], ["N", 0.6667, 0.6667, 0.3763], ["N", 0.8333, 1.0, 0.3763], ["N", 0.6667, 0.1667, 0.3763], ["N", 0.8333, 0.5, 0.3763], ["N", 0.0, 0.8333, 0.3763], ["N", 1.0, 0.3333, 0.3763], ["H", 0.3333, 1.0, 0.3538], ["H", 0.1667, 0.1667, 0.3538], ["H", 0.3333, 0.5, 0.3538], ["H", 0.5, 0.8333, 0.3538], ["H", 0.6667, 0.6667, 0.3538], ["H", 0.6667, 0.1667, 0.3538], ["H", 0.8333, 0.5, 0.3538], ["H", 0.0, 0.8333, 0.3538], ["H", 1.0, 0.3333, 0.3538], ["Ga", 0.9988, 0.4972, 0.0003], ["Ga", 0.1684, 0.83, 0.001], ["Ga", 0.9891, 0.9912, 0.9977], ["Ga", 0.1591, 0.3287, 0.0016], ["Ga", 0.3336, 0.6635, 0.0018], ["Ga", 0.3236, 0.1563, 0.0015], ["Ga", 0.4933, 0.4917, 0.9993], ["Ga", 0.6595, 0.8303, 0.9987], ["Ga", 0.4984, 0.0028, 0.9997], ["Ga", 0.6671, 0.3317, 0.9998], ["Ga", 0.8227, 0.6631, 0.0017], ["Ga", 0.8279, 0.1645, 0.0011], ["N", 0.1656, 0.6628, 0.0147], ["N", 0.3312, 0.9969, 0.0154], ["N", 0.1557, 0.159, 0.0144], ["N", 0.3281, 0.4934, 0.0147], ["N", 0.4969, 0.8343, 0.0139], ["N", 0.4965, 0.3259, 0.0136], ["N", 0.6539, 0.6631, 0.0147], ["N", 0.8271, 0.9964, 0.0133], ["N", 0.6663, 0.1672, 0.0149], ["N", 0.8335, 0.5005, 0.0144], ["N", 0.9971, 0.8304, 0.013], ["N", 0.994, 0.3288, 0.0148], ["Ga", 0.1665, 0.6662, 0.0576], ["Ga", 0.3337, 0.9998, 0.0579], ["Ga", 0.1646, 0.1652, 0.0574], ["Ga", 0.3331, 0.4991, 0.0576], ["Ga", 0.5002, 0.8341, 0.0571], ["Ga", 0.5, 0.3325, 0.057], ["Ga", 0.6641, 0.6664, 0.0575], ["Ga", 0.8327, 0.9994, 0.057], ["Ga", 0.6667, 0.167, 0.0576], ["Ga", 0.8337, 0.5, 0.0574], ["Ga", 0.0, 0.8337, 0.0569], ["Ga", 0.9992, 0.3328, 0.0578], ["N", 0.0, 0.5, 0.0715], ["N", 0.1667, 0.8333, 0.0715], ["N", 0.0, 0.0, 0.0715], ["N", 0.1667, 0.3333, 0.0715], ["N", 0.3333, 0.6667, 0.0715], ["N", 0.3333, 0.1667, 0.0715], ["N", 0.5, 0.5, 0.0715], ["N", 0.6667, 0.8333, 0.0715], ["N", 0.5, 0.0, 0.0715], ["N", 0.6667, 0.3333, 0.0715], ["N", 0.8333, 0.6667, 0.0715], ["N", 0.8333, 0.1667, 0.0715], ["Ga", 0.0, 0.5, 0.1148], ["Ga", 0.1667, 0.8333, 0.1148], ["Ga", 0.0, 0.0, 0.1148], ["Ga", 0.1667, 0.3333, 0.1148], ["Ga", 0.3333, 0.6667, 0.1148], ["Ga", 0.3333, 0.1667, 0.1148], ["Ga", 0.5, 0.5, 0.1148], ["Ga", 0.6667, 0.8333, 0.1148], ["Ga", 0.5, 0.0, 0.1148], ["Ga", 0.6667, 0.3333, 0.1148], ["Ga", 0.8333, 0.6667, 0.1148], ["Ga", 0.8333, 0.1667, 0.1148], ["N", 0.1667, 0.6667, 0.1289], ["N", 0.3333, 1.0, 0.1289], ["N", 0.1667, 0.1667, 0.1289], ["N", 0.3333, 0.5, 0.1289], ["N", 0.5, 0.8333, 0.1289], ["N", 0.5, 0.3333, 0.1289], ["N", 0.6667, 0.6667, 0.1289], ["N", 0.8333, 1.0, 0.1289], ["N", 0.6667, 0.1667, 0.1289], ["N", 0.8333, 0.5, 0.1289], ["N", 0.0, 0.8333, 0.1289], ["N", 1.0, 0.3333, 0.1289], ["Ga", 0.1667, 0.6667, 0.1722], ["Ga", 0.3333, 1.0, 0.1722], ["Ga", 0.1667, 0.1667, 0.1722], ["Ga", 0.3333, 0.5, 0.1722], ["Ga", 0.5, 0.8333, 0.1722], ["Ga", 0.5, 0.3333, 0.1722], ["Ga", 0.6667, 0.6667, 0.1722], ["Ga", 0.8333, 1.0, 0.1722], ["Ga", 0.6667, 0.1667, 0.1722], ["Ga", 0.8333, 0.5, 0.1722], ["Ga", 0.0, 0.8333, 0.1722], ["Ga", 1.0, 0.3333, 0.1722], ["N", 0.0, 0.5, 0.1863], ["N", 0.1667, 0.8333, 0.1863], ["N", 0.0, 0.0, 0.1863], ["N", 0.1667, 0.3333, 0.1863], ["N", 0.3333, 0.6667, 0.1863], ["N", 0.3333, 0.1667, 0.1863], ["N", 0.5, 0.5, 0.1863], ["N", 0.6667, 0.8333, 0.1863], ["N", 0.5, 0.0, 0.1863], ["N", 0.6667, 0.3333, 0.1863], ["N", 0.8333, 0.6667, 0.1863], ["N", 0.8333, 0.1667, 0.1863], ["Ga", 0.0, 0.5, 0.2296], ["Ga", 0.1667, 0.8333, 0.2296], ["Ga", 0.0, 0.0, 0.2296], ["Ga", 0.1667, 0.3333, 0.2296], ["Ga", 0.3333, 0.6667, 0.2296], ["Ga", 0.3333, 0.1667, 0.2296], ["Ga", 0.5, 0.5, 0.2296], ["Ga", 0.6667, 0.8333, 0.2296], ["Ga", 0.5, 0.0, 0.2296], ["Ga", 0.6667, 0.3333, 0.2296], ["Ga", 0.8333, 0.6667, 0.2296], ["Ga", 0.8333, 0.1667, 0.2296], ["N", 0.1667, 0.6667, 0.2437], ["N", 0.3333, 1.0, 0.2437], ["N", 0.1667, 0.1667, 0.2437], ["N", 0.3333, 0.5, 0.2437], ["N", 0.5, 0.8333, 0.2437], ["N", 0.5, 0.3333, 0.2437], ["N", 0.6667, 0.6667, 0.2437], ["N", 0.8333, 1.0, 0.2437], ["N", 0.6667, 0.1667, 0.2437], ["N", 0.8333, 0.5, 0.2437], ["N", 0.0, 0.8333, 0.2437], ["N", 1.0, 0.3333, 0.2437], ["H", 0.3333, 1.0, 0.2663], ["H", 0.1667, 0.1667, 0.2663], ["H", 0.3333, 0.5, 0.2663], ["H", 0.5, 0.8333, 0.2663], ["H", 0.6667, 0.6667, 0.2663], ["H", 0.6667, 0.1667, 0.2663], ["H", 0.8333, 0.5, 0.2663], ["H", 0.0, 0.8333, 0.2663], ["H", 1.0, 0.3333, 0.2663], ["O", 0.8314, 0.188, 0.8707], ["Al", 0.7564, 0.8409, 0.8814], ["Be", 0.7635, 0.0942, 0.7251], ["O", 0.7791, 0.6093, 0.7549], ["O", 0.3603, 0.3174, 0.9122], ["O", 0.1119, 0.0252, 0.8101], ["Be", 0.7526, 0.5162, 0.9457], ["Al", 0.0476, 0.3341, 0.833], ["O", 0.4702, 0.155, 0.8168], ["O", 0.2167, 0.2288, 0.7044], ["Be", 0.2495, 0.2878, 0.6731], ["O", 0.1895, 0.433, 0.8089], ["O", 0.8073, 0.7475, 0.9041], ["Be", 0.4959, 0.8876, 0.7622], ["Be", 0.9806, 0.6187, 0.7844], ["Al", 0.8696, 0.4053, 0.8712], ["Al", 0.3706, 0.9936, 0.7999], ["Be", 0.2234, 0.984, 0.9437], ["Be", 0.0908, 0.8691, 0.809], ["O", 0.0444, 0.4882, 0.9612], ["O", 0.0248, 0.3012, 0.7614], ["O", 0.9724, 0.1428, 0.9178], ["O", 0.8888, 0.2237, 0.8125], ["O", 0.8843, 0.543, 0.8106], ["Be", 0.7246, 0.4202, 0.8153], ["Al", 0.2767, 0.7238, 0.8911], ["O", 0.6739, 0.1761, 0.711], ["Be", 0.6821, 0.0701, 0.8816], ["Be", 0.5658, 0.1892, 0.8449], ["O", 0.917, 0.1109, 0.7153], ["O", 0.356, 0.0556, 0.7057], ["O", 0.146, 0.3205, 0.6574], ["O", 0.4251, 0.834, 0.9154], ["O", 0.7317, 0.3088, 0.8411], ["Al", 0.09, 0.2444, 0.7291], ["O", 0.5224, 0.989, 0.6635], ["Be", 0.4596, 0.6171, 0.7676], ["Al", 0.3515, 0.4379, 0.8158], ["O", 0.3289, 0.6386, 0.8687], ["Be", 0.9825, 0.5166, 0.9297], ["O", 0.0282, 0.4431, 0.8569], ["Be", 0.3417, 0.0062, 0.7385], ["Be", 0.6045, 0.9145, 0.6729], ["O", 0.8522, 0.9033, 0.7648], ["Be", 0.5328, 0.3992, 0.8546], ["Be", 0.5127, 0.5196, 0.72], ["O", 0.8548, 0.6987, 0.6612], ["O", 0.0837, 0.9818, 0.6578], ["Be", 0.7745, 0.1909, 0.8373], ["O", 0.2631, 0.1247, 0.9618], ["O", 0.4485, 0.4363, 0.9603], ["O", 0.6064, 0.0488, 0.8476], ["Al", 0.4901, 0.7388, 0.9357], ["O", 0.4791, 0.9255, 0.7942], ["O", 0.9342, 0.6282, 0.9357], ["Be", 0.1923, 0.5893, 0.9488], ["Be", 0.0037, 0.2398, 0.9438], ["O", 0.3278, 0.2124, 0.6601], ["Be", 0.4766, 0.2726, 0.7972], ["Al", 0.7905, 0.6416, 0.7155], ["Be", 0.7347, 0.9365, 0.7756], ["O", 0.9596, 0.672, 0.7092], ["Al", 0.8054, 0.9962, 0.938], ["O", 0.7842, 0.7265, 0.8127], ["O", 0.1461, 0.3015, 0.9599], ["Al", 0.9564, 0.1428, 0.8795], ["Al", 0.3544, 0.1844, 0.8901], ["O", 0.8587, 0.2465, 0.6607], ["O", 0.0988, 0.1165, 0.7524], ["O", 0.0874, 0.2139, 0.852], ["O", 0.6204, 0.3808, 0.7869], ["O", 0.6851, 0.9038, 0.8101], ["O", 0.8767, 0.3811, 0.9125], ["O", 0.838, 0.1688, 0.9573], ["O", 0.6275, 0.4968, 0.7052], ["O", 0.9202, 0.4122, 0.7041], ["Al", 0.209, 0.674, 0.672], ["O", 0.5072, 0.5118, 0.6581], ["Al", 0.2078, 0.1292, 0.7801], ["O", 0.5666, 0.7931, 0.7576], ["O", 0.4771, 0.6062, 0.8033], ["O", 0.4346, 0.938, 0.7381], ["O", 0.0669, 0.9378, 0.7098], ["O", 0.1632, 0.7997, 0.6616], ["Al", 0.858, 0.7593, 0.7775], ["O", 0.9159, 0.9383, 0.9576], ["O", 0.1938, 0.0581, 0.8745], ["O", 0.6165, 0.7245, 0.8593], ["Al", 0.2923, 0.2873, 0.9474], ["O", 0.2054, 0.6567, 0.7102], ["O", 0.3381, 0.042, 0.9151], ["O", 0.3417, 0.2916, 0.7965], ["O", 0.0839, 0.8815, 0.9226], ["O", 0.0218, 0.7767, 0.7815], ["O", 0.527, 0.0553, 0.9615], ["O", 0.7813, 0.7976, 0.7143], ["Be", 0.1843, 0.9346, 0.894], ["O", 0.7188, 0.3638, 0.9601], ["Al", 0.4721, 0.0064, 0.9257], ["O", 0.6672, 0.361, 0.6621], ["O", 0.8625, 0.5658, 0.8741], ["Be", 0.0994, 0.747, 0.9344], ["Al", 0.2188, 0.0792, 0.6896], ["Be", 0.6316, 0.4924, 0.7654], ["Al", 0.7649, 0.3041, 0.6848], ["Al", 0.0274, 0.5703, 0.7234], ["O", 0.0457, 0.5572, 0.7628], ["Be", 0.8857, 0.1999, 0.7779], ["Al", 0.0156, 0.8124, 0.6791], ["O", 0.2133, 0.8269, 0.8778], ["Be", 0.1534, 0.8153, 0.8475], ["O", 0.3532, 0.665, 0.6582], ["O", 0.2017, 0.8431, 0.9611], ["O", 0.6628, 0.4962, 0.8386], ["Be", 0.7763, 0.5905, 0.8972], ["O", 0.6562, 0.4863, 0.9175], ["Al", 0.9016, 0.7836, 0.9375], ["O", 0.412, 0.4405, 0.8533], ["O", 0.3103, 0.0512, 0.7688], ["O", 0.9059, 0.973, 0.8649], ["Be", 0.5116, 0.4755, 0.9255], ["Al", 0.849, 0.6383, 0.8379], ["Be", 0.2702, 0.5608, 0.7213], ["O", 0.4999, 0.255, 0.8681], ["Al", 0.6187, 0.7872, 0.7206], ["O", 0.7696, 0.6525, 0.9633], ["Be", 0.5969, 0.4516, 0.6729], ["O", 0.4919, 0.607, 0.9133], ["O", 0.303, 0.5641, 0.7555], ["O", 0.1496, 0.4109, 0.7105], ["O", 0.7136, 0.9475, 0.9029], ["Al", 0.0685, 0.0313, 0.8467], ["O", 0.6215, 0.7986, 0.6594], ["O", 0.7579, 0.0782, 0.7612], ["Al", 0.451, 0.5926, 0.8743], ["O", 0.6335, 0.9406, 0.7062], ["Al", 0.508, 0.0283, 0.7034], ["O", 0.0115, 0.8102, 0.8424], ["Al", 0.7431, 0.2524, 0.9352], ["Al", 0.0328, 0.368, 0.6785], ["Be", 0.4868, 0.6439, 0.6696], ["O", 0.6429, 0.852, 0.9573], ["Al", 0.6334, 0.732, 0.82], ["O", 0.3417, 0.6495, 0.9606], ["Al", 0.9462, 0.9719, 0.7299], ["Be", 0.5858, 0.9565, 0.8189], ["O", 0.4724, 0.6279, 0.7058], ["O", 0.6298, 0.1288, 0.9088], ["Al", 0.1412, 0.4709, 0.7732], ["O", 0.0691, 0.5195, 0.657], ["O", 0.515, 0.5195, 0.7532], ["O", 0.1522, 0.6383, 0.9201], ["O", 0.2291, 0.866, 0.8187]]}, "definitions": "The barrier for holes is the channel's valence edge less the insulator's, and that for electrons is the insulator's conduction edge less the channel's. By our own rule, the glass's valence edge passes over one filled level for every 20 anions, which in oxides usually puts it 0.2 to 0.7 eV under the highest, and with nitrogen can put it further. Its conduction edge passes over up to as many empty levels that are spread over fewer than ten atoms.", "run_times": ["r²SCAN and HSE06 on the channel's crystal (4 atoms): 11 s on 16 vCPUs (Intel Xeon).", "melt, quench and vibrations of the glass with PET-MAD, 6 runs (135 atoms): 2,128 to 3,064 s each on 4 vCPUs (AMD EPYC).", "r²SCAN relaxation of the glass in the DFT code, 6 runs (135 atoms): 170 to 282 s each on 16 vCPUs (AMD EPYC, Intel Xeon).", "levels of the glass in the DFT code, once with HSE06 and twice with dielectric-dependent PBE0, 6 runs (135 atoms): 142 to 281 s each on 16 vCPUs (AMD EPYC, Intel Xeon).", "melt and quench of the insulator on the channel with PET-MAD, 10 runs (321 atoms): 1,097 to 2,917 s each on 16 vCPUs (AMD EPYC, Intel Xeon).", "r²SCAN relaxation of the stack in the DFT code, 10 runs (411 atoms): 335 to 774 s each on 16 vCPUs (AMD EPYC, Intel Xeon)."]}